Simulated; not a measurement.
{"formula": "Ba5SnTe6", "space_group": "C2/m", "property": "point defect", "of": {"defect": "In on Sn's site"}, "method": {"name": "r²SCAN+rVV10 supercell at one k-point, searched from several starting structures in PBEsol, corrected for its size, and set against HSE06's band edges", "program": "VASP 6.6.1, with our DFT code for the band edges and the permittivity, and pydefect 0.10.1 for the correction"}, "notes": ["Charges from +1 to −1 were calculated, in a supercell of 48 atoms whose images lie 12.9 Å apart. There, at one mean-value k-point, away from Γ, VASP relaxed nine defect structures with PBEsol, and then, with r²SCAN+rVV10, the best at each charge that the defect held. A relaxation stops, often at its first step in the second functional, once it is predicted to gain under 4 meV more in the first or 8 meV in the second, and that gain is counted. One that runs out of steps may have up to 50 meV left. The size correction (after Kumagai and Oba) uses a static permittivity of 24 to 33 by axis.", "The remaining notes are on the crystal's structure and ground state.", "The gap in r²SCAN+rVV10 is typically 20 to 30% too narrow, by our tests.", "With spin–orbit coupling a gap in r²SCAN+rVV10 is usually too narrow, so it needn't be nearer the real one than the gap without."], "caution": "Some of these results are doubtful; see the notes after them.", "structure": {"cell": {"a": 8.472, "b": 14.67, "c": 8.472, "beta": 109.51}, "sites": [["Ba", "2a", 0, 0, 0], ["Ba", "4g", 0, 0.3315, 0], ["Ba", "4h", 0, 0.1661, 0.5], ["Sn", "2d", 0, 0.5, 0.5], ["Te", "4i", 0.2618, 0, 0.7429], ["Te", "8j", 0.2403, 0.34, 0.7414]], "relaxed_in": "r²SCAN+rVV10", "starting_structure": "a calculated one from the Alexandria database"}, "values": {"host_band_gap_eV": 2.3, "stable_charges": [1, 0, -1], "transition_levels": [{"charges": "+1/0", "above_valence_band_eV": 0.94, "below_conduction_band_eV": 1.35}, {"charges": "0/-1", "above_valence_band_eV": 0.95, "below_conduction_band_eV": 1.35}], "formation_energy_with_fermi_level_at_valence_band_top_eV": {"+1": -0.2, "0": 0.75, "-1": 1.7}, "formation_energy_with_fermi_level_in_mid_gap_eV": 0.55, "growth_for_these_energies": {"favours_the_defect": "most", "chemical_potentials_from_elements_at_0_K_eV": {"In": -0.39, "Sn": 0.0}, "in_equilibrium_with": ["the phases into which the crystal would decompose, in its place", "elemental Sn", "solid BaTe from the Materials Project", "solid SnTe from the Materials Project", "solid BaIn₂Te₄ from the Materials Project"]}, "unpaired_electrons": {"+1": 0, "0": 1, "-1": 0}, "capture_of_a_carrier": {"charge_before": 0, "captures": "electron", "zero_phonon_line_eV": 1.35, "relaxation_energy_eV": 0.41, "mean_phonon_energy_meV": 10, "huang_rhys_factor": 40.1, "classical_barrier_to_nonradiative_capture_eV": 0.52, "emission_peak_if_radiative_eV": 0.93, "emission_width_at_300_K_eV": 0.35}}, "ground_state": {"method": "r²SCAN+rVV10", "program": "our DFT code", "energy_above_hull_meV_per_atom": 37, "magnetic_order": "none"}, "notes_on_the_results": {"notes": ["Aligned by the mean electrostatic potential, HSE06's valence-band top lies 0.21 eV below r²SCAN+rVV10's, and its conduction-band bottom 0.16 eV above r²SCAN+rVV10's, whose gap is 1.93 eV with the supercell's settings. These values leave out spin–orbit coupling, which narrows the ground state's gap by 0.13 eV. Unless it is said below, a deep level stays put while those edges move, so its depth changes by that edge's shift.", "At a charge of −1, it has 6 Te at 3.48 to 3.52 Å, where Sn had 6 Te at 3.33 Å. At a charge of 0, with one unpaired electron and 43% of the atoms' spin on one In, it has 6 Te at 3.31 to 3.34 Å, where Sn had 6 Te at 3.33 Å. At a charge of +1, it has 6 Te at 3.12 to 3.16 Å, where Sn had 6 Te at 3.33 Å.", "These energies put the crystal 37 meV per atom above its competing phases of other formulas, so it is taken as level with them, which narrows the chemical potentials' range or fixes them.", "At a charge of 0 the defect can capture an electron from the conduction-band bottom, which frees 1.35 eV. The atoms then move, by 5.3 amu^½ Å in mass-weighted distance, and give 0.41 eV to phonons, so the emission peaks at 0.93 eV. Of that relaxation, 0.17 eV is the correction for the cell's size, mostly for the ions' polarisation beyond it. The motion and its forces are only those within the cell. By the forces that set off that motion, the phonons' mean energy is 10 meV, and so the Huang–Rhys factor is 40. That makes the band 0.15 eV wide at half its height in the cold, and 0.35 eV at 300 K. The two states' parabolas cross 0.52 eV up, which is the classical barrier to capture without light. Any error in HSE06's gap passes into these energies. Stiff modes rule the phonons' mean energy, so the Huang–Rhys factor is a lower bound. In our tests in GaN, this method's emission peaks were 0.15 to 0.9 eV too low.", "With the Fermi level less than 0.20 eV above the valence-band top, or less than 0.60 eV below the conduction-band bottom, its energy is below zero, so it would form until it had pushed the Fermi level back.", "The charge 0 is stable by only 0.01 eV, which is within this method's error, so it may not be stable at all. Only the nearest neighbours are listed, so longer bonds may be left out."], "on_the_method": {"known_error": "Twenty donors' levels were 0.15 eV from measured ones on average, but the seven deeper than 0.1 eV were 0.4 off and the worst 1.4; formation energies were 0.5 eV off for Schottky and Frenkel pairs, nearly all in halides, and a like calculation of neutral oxygen vacancies was 0.8 eV off."}}, "run_times": {"this_property": ["Our DFT code, r²SCAN single point, 2 runs (12 atoms): 12 s (3×3×3 k-mesh) and 26 s (84 k-points) on 4 vCPUs (AMD EPYC).", "Our DFT code, r²SCAN single point with band energies, 2 runs (12 atoms, 3×3×3 k-mesh): 12 s (bands at 37 k-points) and 16 s (bands at 52 k-points) on 16 vCPUs (AMD EPYC).", "Our DFT code, r²SCAN single point with band energies (12 atoms, 3×3×3 k-mesh, bands at 10 k-points): 16 s on 4 vCPUs (AMD EPYC).", "Our DFT code, HSE06 single point with band energies, 2 runs (12 atoms, 3×3×3 k-mesh): 2.9 min (bands at 1 k-point) and 3.9 min (bands at 4 k-points) on 16 vCPUs (AMD EPYC).", "Our DFT code, r²SCAN single point with band energies (12 atoms, 36 k-points, bands at 4 k-points): 23 s on 4 vCPUs (AMD EPYC).", "Our DFT code, r²SCAN DFPT Γ-point phonons, permittivity and Born charges with their ground state (12 atoms, 32 k-points, further k-points of its own for the field's response): 67 s on 16 vCPUs (AMD EPYC).", "Our DFT code, r²SCAN DFPT Γ-point phonons with their ground state (12 atoms, 5×5×5 k-mesh): 1.8 min on 16 vCPUs (AMD EPYC).", "pydefect, finite-size charge corrections, 10 runs: 2 s each on 4 vCPUs (Intel Xeon), summing to 20 s.", "Its runs, timed or not, include those on the perfect crystal, and any on an element, but not those behind its hull of competing phases."]}}